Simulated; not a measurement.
{"formula": "NaCu2NbS4", "space_group": "Ama2", "property": "relaxed structure and formation energy", "method": {"name": "r²SCAN", "program": "dft", "known_error": "On compounds other than oxides and halides in our tests, it missed measured formation enthalpies by 0.06 eV per atom and volumes by 1.6% on average. Its competing phases and elements may have used any of our builds. Put on one zero, their energies agreed within 0.13 meV per atom in nine of ten, but about one magnetic run in fifty ended in another state."}, "notes": ["The hull is built from a list of measured and predicted phases of these elements, in the same method. Most of those were relaxed by a learned potential and then loosely by DFT, which in a few left the potential's cell as it was.", "In our tests the cohesive energies of 22 transition metals missed by 0.4 eV per atom on average, and a compound carries its elements' errors in proportion.", "A label such as Cu1 counts that element's sites, in the structure's order.", "The formation energy is relative to bcc Na, fcc Cu, bcc Nb and orthorhombic S₈.", "Our list of phases has no other structure of this formula, so none was compared.", "The relaxed crystal is itself among the listed phases, one from the Materials Project.", "r²SCAN puts Cu's and Ag's filled d levels too high, so such a compound's gap is typically 0.6 to 1.1 eV too narrow, and can close."], "caution": "Some of these results are doubtful; see the notes after them.", "structure": {"cell": {"a": 7.528, "b": 18.346, "c": 5.541}, "sites": [["Na", "4b", 0.25, 0.1707, 0], ["Cu", "4a", 0, 0, 0.0819], ["Cu", "4b", 0.25, 0.3971, 0.0678], ["Nb", "4b", 0.25, 0.3895, 0.5658], ["S", "4b", 0.25, 0.2934, 0.3071], ["S", "4b", 0.25, 0.4958, 0.3329], ["S", "8c", 0.0046, 0.3961, 0.8148]], "relaxed_in": "r²SCAN", "before_relaxation": {"source": "a measured one from the Crystallography Open Database", "space_group": "Ama2", "cell": {"a": 7.451, "b": 18.416, "c": 5.542}, "sites": [["Na", "4b", 0.25, 0.1811, 0], ["Cu", "4a", 0, 0, 0.28], ["Cu", "4b", 0.25, 0.3946, 0.256], ["Nb", "4b", 0.25, 0.3882, 0.7564], ["S", "4b", 0.25, 0.2909, 0.5029], ["S", "4b", 0.25, 0.4931, 0.5216], ["S", "8c", 0.0004, 0.3922, 0.9991]]}}, "values": {"formation_energy_eV_per_atom": -0.894, "energy_above_hull_meV_per_atom": 24, "cohesive_energy_eV_per_atom": 4.28, "band_gap_eV": 1.92, "gap_is_direct": false, "least_direct_gap_eV": 1.95, "density_g_per_cm3": 3.22, "volume_Å3_per_atom": 23.92, "magnetic_order": "none", "dimensions_of_bonding": 3, "is_polar": true, "nearest_neighbours_Å": {"Nb–S": 2.27, "Cu–S": 2.3, "Na–S": 2.82}, "neighbours": {"Na": "4 S (1 at 2.82, 2 at 2.87 and 1 at 3.34 Å) [NaS₄, all to one side, with angles of 76, 84, 89 and 159°; 2 more S at 3.97 Å]", "Cu1 and Cu2": "4 S at 2.30 to 2.33 Å and 2 Nb at 2.76 to 2.79 Å [CuS₄ tetrahedron, angles 106 to 113°]", "Nb": "4 S (1 at 2.27, 2 at 2.31 and 1 at 2.34 Å) and 4 Cu (1 at 2.76, 2 at 2.77 and 1 at 2.79 Å) [NbS₄ tetrahedron, angles 106 to 115°]", "S1": "1 Nb at 2.27 Å, 1 Cu at 2.32 Å (Nb–S–Cu 74°) and 1 Na at 2.82 Å", "S2": "3 Cu at 2.33 Å, 1 Nb at 2.34 Å and 1 Na at 3.34 Å", "S3": "2 Cu at 2.30 and 2.32 Å, 1 Nb at 2.31 Å and 1 Na at 2.87 Å"}, "shortest_distances_of_other_pairs_Å": {"Na–Cu": 3.68, "Cu–Cu": 3.76, "Na–Nb": 3.94}, "lowest_mixture_of_other_formulas": [{"formula": "Cu3NbS4", "space_group": "P-43m", "share_of_atoms": 0.667, "formation_energy_eV_per_atom": -0.715, "structure_is_from": "the Materials Project"}, {"formula": "Na3NbS4", "space_group": "Fdd2", "share_of_atoms": 0.333, "formation_energy_eV_per_atom": -1.324, "structure_is_from": "the Materials Project"}], "energy_above_that_mixture_meV_per_atom": 24}, "measured": ["The calculation began from the structure of COD 4030897 (European Journal of Solid State and Inorganic Chemistry 34, 1165, 1997).", "Measured: volume 23.76 Å³/atom (293 K, diffraction)."], "notes_on_the_results": {"notes": ["DFT reaches this structure both by itself and after a learned potential has taken the relaxation's first steps. No distortion of lower symmetry was looked for, except any that an order of spins or orbitals brings, so the crystal may be unstable against one.", "In a separate calculation of its elastic constants at 0 K, a strain lowered the structure's energy, so it came out mechanically unstable. These values are for it undistorted.", "The crystal's relaxation moved far from the starting structure.", "Through its 4 S, Na shares edges with 2 Cu, and corners with 4 Cu and 4 Nb. Through its 4 S, Cu1 shares edges with 2 Na and 2 Nb, and corners with 6 Cu (Cu–S–Cu 107 to 113°). Through its 4 S, Cu2 shares edges with 2 Nb, and corners with 4 Na and 4 Cu (Cu–S–Cu 110 to 113°). Through its 4 S, Nb shares edges with 4 Cu, and corners with 4 Na.", "No moments survive from a start with parallel spins.", "The band gap is indirect, from the zone-boundary point k = (0, 1, 0) to a point near k = (0, 0, 0.49). The least direct gap lies at the zone-boundary point k = (0, 0.5, 0.5). Here k is in the reciprocal axes of the conventional cell."]}, "run_times": {"relaxation_and_ground_state": ["r²SCAN single point, 3 runs (16 atoms): from 32 s (135 k-points) to 40 s (24 k-points, spin-polarised) on 4 vCPUs (AMD EPYC), summing to 1.9 min.", "r²SCAN relaxation, 2 runs (16 atoms, 24 k-points): 37 s (5 steps) and 41 s (9 steps) on 4 vCPUs (AMD EPYC).", "r²SCAN single point with band energies (16 atoms, 24 k-points, bands at 51 k-points): 16 s on 16 vCPUs (AMD EPYC).", "r²SCAN single point with band energies (16 atoms, 24 k-points, bands at 18 k-points): 25 s on 4 vCPUs (AMD EPYC).", "Together these used 19 vCPU-minutes."]}}